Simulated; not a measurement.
{"formula": "Y3AgGa3", "space_group": "C2/m", "property": "electric field gradients and quadrupole couplings", "method": {"name": "r²SCAN", "program": "dft", "known_error": "In our tests on 74 crystals, 83 quadrupole couplings of various elements lay typically 10% from the measured ones, and within 25% four times in five, though small ones can be far off."}, "notes": ["The gradients are for atoms at rest. Vzz is the tensor's principal value of largest size. A coupling is the size of eQVzz/h, for the isotope's tabulated quadrupole moment Q (Stone, IAEA, INDC(NDS)-0833, 2021). A site's number counts its element's sites in the structure's order."], "caution": "Some of these results are doubtful; see the notes after them.", "values": {"sites": {"Y1": {"Vzz_1e21_V_per_m2": 4.19, "asymmetry": 0.04}, "Y2": {"Vzz_1e21_V_per_m2": 1.5, "asymmetry": 0.74}, "Y3": {"Vzz_1e21_V_per_m2": 3.69, "asymmetry": 0.97}, "Ag": {"Vzz_1e21_V_per_m2": 6.96, "asymmetry": 0.09}, "Ga1": {"Vzz_1e21_V_per_m2": 4.83, "asymmetry": 0.48, "Vzz_axis": "at 59° to its shortest bond (to Ga)", "isotope": "69Ga", "quadrupole_coupling_size_MHz": 20.0, "highest_NQR_line_MHz": 10.4}, "Ga2": {"Vzz_1e21_V_per_m2": 3.51, "asymmetry": 0.92, "Vzz_axis": "at 41° to its shortest bond (to Ga)", "isotope": "69Ga", "quadrupole_coupling_size_MHz": 14.5, "highest_NQR_line_MHz": 8.21}, "Ga3": {"Vzz_1e21_V_per_m2": 3.2, "asymmetry": 0.94, "Vzz_axis": "at 24° to its shortest bond (to Ga)", "isotope": "69Ga", "quadrupole_coupling_size_MHz": 13.2, "highest_NQR_line_MHz": 7.53}}}, "structure": {"cell": {"a": 10.759, "b": 4.403, "c": 14.273, "beta": 110.16}, "sites": [["Y", "4i", 0.0372, 0, 0.3811], ["Y", "4i", 0.1038, 0, 0.9243], ["Y", "4i", 0.2376, 0, 0.2242], ["Ag", "4i", 0.2541, 0, 0.6065], ["Ga", "4i", 0.3758, 0, 0.4538], ["Ga", "4i", 0.3912, 0, 0.9249], ["Ga", "4i", 0.4741, 0, 0.7726]], "relaxed_in": "r²SCAN", "starting_structure": "a calculated one from the Alexandria database"}, "ground_state": {"method": "r²SCAN", "program": "dft", "energy_above_hull_meV_per_atom": 19, "magnetic_order": "none", "kind_of_order_is_decided_in_this_method": false}, "notes_on_the_results": {"notes": ["By Löwdin's projections, Ga1's p orbital along the axis of Vzz holds 0.85 electrons, and the two across it 0.93 each on average; Ga2's p orbital along the axis of Vzz holds 0.76 electrons, and the two across it 0.93 each on average; Ga3's p orbital along the axis of Vzz holds 0.79 electrons, and the two across it 0.96 each on average. These counts move charge from anions to cations, so they compare only between sites with like neighbours, and to about 0.03 electron. In our tests an imbalance of under 0.2 electron followed the gradient poorly.", "At Y1, Y2, Y3 and Ag, a coarser mesh of k-points may change the gradient by up to a quarter, or by 0.04 × 10²¹ V/m² where it is small.", "Where the asymmetry is near 1, Vzz's sign and axis say little.", "The remaining notes are on the crystal's structure and ground state.", "The magnetic order is undecided, since the lowest states are too close to rank with confidence."]}, "run_times": {"this_property": ["r²SCAN single point with electric field gradients, 2 runs (14 atoms): 18 s (288 k-points) and 35 s (735 k-points) on 16 vCPUs (AMD EPYC).", "r²SCAN single point (14 atoms, 288 k-points): 26 s on 16 vCPUs (AMD EPYC).", "Together these used 21 vCPU-minutes."]}}